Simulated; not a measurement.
{"formula": "BaAgZnIn2", "space_group": "Imm2", "property": "plasma frequency and Fermi velocity", "method": {"name": "r²SCAN", "program": "The DFT code and BoltzTraP2 26.3.1", "known_error": "In our tests on 28 metals, its plasma frequencies missed the measured ones by 13% in the median and were mostly too high, most of all in the magnets Fe and FeSn, at 1.7 and 2.6 times the measured."}, "notes": ["BoltzTraP2 interpolated the bands from 258 irreducible k-points. The sums over the Fermi surface are at 300 K, without spin–orbit coupling. The plasma frequency is Drude's, unscreened. All electrons are taken to have one mean free path λ, which isn't calculated. Correlations that make electrons heavier are left out."], "structure": {"cell": {"a": 4.806, "b": 4.823, "c": 11.349}, "sites": [["Ba", "2a", 0, 0, 0], ["Ag", "2b", 0, 0.5, 0.2539], ["Zn", "2a", 0, 0, 0.3747], ["In", "2a", 0, 0, 0.6155], ["In", "2b", 0, 0.5, 0.76]], "relaxed_in": "r²SCAN", "starting_structure": "a calculated one from the Alexandria database"}, "values": {"plasma_frequency_eV": 4.38, "rms_fermi_velocity_1e5_m_per_s": 5.53, "resistivity_times_mean_free_path_1e-16_ohm_m2": 17.5, "lowest_plasma_frequency_eV": 4.18, "highest_plasma_frequency_eV": 4.5, "resistivity_times_mean_free_path_along_best_axis_1e-16_ohm_m2": 15.8, "resistivity_times_mean_free_path_along_worst_axis_1e-16_ohm_m2": 19.7}, "ground_state": {"method": "r²SCAN", "program": "dft", "energy_above_hull_meV_per_atom": 57, "magnetic_order": "none"}, "notes_on_the_results": {"notes": ["The plasma frequency is 4.50 eV along c, 4.47 along a and 4.18 along b, with a root mean square of 4.38. On their own k-mesh, these sums have 0.63 states per eV and atom at the Fermi level.", "The resistivity times λ is 15.8 × 10⁻¹⁶ Ω m² along a, 17.3 along b and 19.7 along c, with a harmonic mean of 17.5."]}, "run_times": {"this_property": ["r²SCAN single point with band energies, 2 runs (5 atoms, 320 k-points): 21 s (bands at 110 k-points) and 31 s (bands at 258 k-points) on 4 vCPUs (AMD EPYC).", "r²SCAN single point with band energies (5 atoms, 320 k-points, bands at 320 k-points): 19 s on 16 vCPUs (AMD EPYC).", "BoltzTraP2, band interpolation and Boltzmann transport, 2 runs (5 atoms, 4 bands): 8 s (110 irreducible k-points) and 9 s (258 irreducible k-points) on 4 vCPUs (AMD EPYC).", "Together these used 9.7 vCPU-minutes."]}}